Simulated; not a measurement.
{"formula": "Zr6Pd7Ga16", "space_group": "Fm-3m", "property": "Bader charges", "method": {"name": "r²SCAN, with Bader's analysis of the density", "program": "our DFT code", "known_error": "In our tests on over 100 crystals, our DFT code's and VASP's mean charges of an element differed by 0.01 e in the median, and by about 0.3 e at most, in perchlorates, where our DFT code's match a calculation with all the electrons."}, "notes": ["Sites are numbered by element in the order of the structure's list, and are given only where an element's atoms differ by 0.05 e or more.", "A Bader charge is not an oxidation state: in a salt it's usually smaller, and in an alloy it also counts how the atoms share the space.", "Our own script averages the atoms' charges, and gives any maximum of the density on a bond between two like atoms of a non-metal or metalloid to those atoms.", "Electrons between the atoms, as in an electride, count as an atom's unless the density has a maximum there."], "structure": {"cell": {"a": 12.408}, "sites": [["Zr", "24e", 0.305, 0, 0], ["Pd", "4a", 0, 0, 0], ["Pd", "24d", 0, 0.25, 0.25], ["Ga", "32f", 0.1227, 0.1227, 0.1227], ["Ga", "32f", 0.3413, 0.3413, 0.3413]], "relaxed_in": "r²SCAN", "starting_structure": "a calculated one from the Materials Project"}, "values": {"mean_charges_e": {"Zr": 1.35, "Pd": -1.02, "Ga": -0.06}, "charges_of_unlike_sites_e": {"Pd1": -0.87, "Pd2": -1.04, "Ga1": 0.14, "Ga2": -0.26}, "mean_basin_volumes_Å3": {"Zr": 16.1, "Pd": 18.8, "Ga": 15.6}}, "ground_state": {"method": "r²SCAN", "program": "our DFT code", "energy_above_hull_meV_per_atom": 50, "magnetic_order": "none"}, "run_times": {"this_property": ["Our DFT code, r²SCAN single point with Bader charges (29 atoms, 6×6×6 k-mesh): 32 s on 16 vCPUs (AMD EPYC)."]}}